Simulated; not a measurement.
{"property": "adsorption energy", "adsorbate": "benzaldehyde", "adsorbate_name": "benzaldehyde", "adsorbate_formula": "C7H6O", "surface": "bare θ-TaN(0001), ending in Ta", "series": ["Adsorption of aldehydes and ketones on bare θ-TaN(0001), ending in Ta, changing the groups on the carbonyl", "Adsorption of substituted benzenes on bare θ-TaN(0001), ending in Ta, changing the substituent"], "definition": "The energy of the slab with one adsorbate, less those of the relaxed clean slab and the free adsorbate, so that a negative one means binding. It has no zero-point, thermal or spin–orbit term.", "method": "Plane-wave PAW DFT, with a dipole correction and Gaussian smearing of 0.2 eV, extrapolated to none. r²SCAN+rVV10 relaxed the slabs at a cutoff of 570 eV with a shifted 2×2 mesh, and their energies are single points with a shifted 3×3 mesh. rev-vdW-DF2 and vdW-DF2 each relaxed the lowest structure and its references again, with no search of its own (so a looser form may be lower in it) and with the slab scaled to its own lattice, at 510 eV (570 for vdW-DF2). The free adsorbate is in a box, at Γ with 0.01 eV of smearing, relaxed from a conformer that the learned potential OrbMol chose. The DFT code's cutoffs are the middle of a smooth edge, and its single points have its search for lower electronic states. The slab's runs have no spin.", "slab": "The slab was cut from the bulk crystal, with 7 atomic layers, and Ta outermost on both sides. The lowest 3 are held at the bulk's places. Its cell has 48 Ta and 36 N, and one adsorbate on one side, which is 1.12 per nm².", "search": "The learned potential PET-MAD with D3 and another learned potential proposed poses from 240 starts and 64 further moves. DFT took a few steps in 8 trials, and went on to relax 1. The search was for the whole molecule, and didn't look for its reactions, whose products may lie much lower. Starts were put in contact, so a barrier may lie between the gas and a structure here.", "known_errors": "Against 5 measured energies of small molecules on RuO₂, IrO₂ and TiN, r²SCAN+rVV10 failed our check. It missed them by 0.47 eV on average (41% of their mean), mostly binding too strongly. The other methods' errors in the energies were 31% in rev-vdW-DF2, 17% in vdW-DF2 and 36% in RPBE. Against the RPA on its own structures, on Cu, Ru, Mo and TiN, r²SCAN+rVV10 bound molecules more strongly by 0.42 eV on average (44%, in 38 cases), and atoms and radicals by 0.45 eV (12%, in 17). rev-vdW-DF2 did so by 21% and 13%. In 70 random cases, two searches that were at least as thorough as this one differed by over 0.05 eV in five (by up to 1.2 eV, or about 50%), and in a sixth only one of them found a minimum with the molecule whole. So a lower structure is missed in a few per cent or more. In 25 cases, 1.3 to 2 times the area moved the energy by 0.02 eV on average (1%), and 0.19 at most. On ten metallic faces two more held layers moved CO's and O's energies by 0.06 eV on average (2%), and by 0.13 at most.", "notes": ["θ-TaN has the structure of WC, and isn't the usual hexagonal phase, ε. Barrier films are mostly cubic or amorphous.", "The energies here count from a higher, metastable form."], "adsorption_energy_eV": {"r²SCAN+rVV10": -6.2, "rev-vdW-DF2": -5.48, "vdW-DF2": -3.12}, "agreement": "The 3 functionals agree on the sign. They span 3.08 eV, or 50% of r²SCAN+rVV10's value.", "log10_of_the_desorption_rate_per_s": {"about": "Only an estimate, which takes the binding energy for the barrier. Its prefactor of 1e16 per second is assumed, and could be off by two or three powers of ten. Each 0.1 eV of error in the energy is about another, and r²SCAN+rVV10 mostly binds too strongly, so the true rate is probably higher, and may lie outside the range. A reaction may come first.", "150 °C": {"r²SCAN+rVV10": -58, "range_over_the_functionals": [-58, -21]}, "300 °C": {"r²SCAN+rVV10": -39, "range_over_the_functionals": [-39, -11]}}, "in_r²SCAN+rVV10": {"geometry": {"about": "A bond here is a distance within 0.4 Å of the sum of two covalent radii, or 0.3 Å with H.", "binding": "Its O is bonded to 1 Ta of the surface; 3 of its C are each bonded to 1 Ta of the surface; 3 of its C are each bonded to 2 Ta of the surface; 1 of its C is bonded to 3 Ta of the surface; 2 of its H are each bonded to 1 Ta of the surface.", "bonds_to_the_surface": {"adsorbate O (which had bonds to 1 C) to surface Ta (which had 3 N among its neighbours)": {"ang": [1.98], "bond_index_ICOBI": [0.76]}, "adsorbate C (which had bonds to 2 C and 1 H) to surface Ta (which had 3 N among its neighbours)": {"ang": [2.15, 2.2, 2.39, 2.46, 2.47, 2.47, 2.51, 2.57, 2.72], "bond_index_ICOBI": [0.59, 0.53, 0.33, 0.29, 0.29, 0.28, 0.23, 0.26, 0.2]}, "adsorbate C (which had bonds to 3 C) to surface Ta (which had 3 N among its neighbours)": {"ang": [2.16], "bond_index_ICOBI": [0.36]}, "adsorbate C (which had bonds to 1 C, 1 H and 1 O) to surface Ta (which had 3 N among its neighbours)": {"ang": [2.32, 2.47], "bond_index_ICOBI": [0.36, 0.31]}, "adsorbate H (which had bonds to 1 C) to surface Ta (which had 3 N among its neighbours)": {"ang": [2.23, 2.26], "bond_index_ICOBI": [0.07, 0.06]}}, "height_of_its_lowest_C_over_the_outermost_Ta_ang": 1.73, "its_most_changed_bonds_free_and_adsorbed_ang": {"C–O": [[1.209, 1.393]], "C–C": [[1.387, 1.499], [1.39, 1.495], [1.395, 1.488], [1.394, 1.485]], "C–H": [[1.085, 1.123], [1.083, 1.111], [1.113, 1.136], [1.083, 1.099]]}, "largest_move_in_the_slab_but_for_H_ang": {"Ta": 0.14}, "shortest_distance_to_its_periodic_images_ang": 4.18}, "parts_of_the_energy_eV": {"straining_the_slab": 0.31, "straining_the_adsorbate": 5.19, "between_its_periodic_images_without_the_slab": -0.04, "joining_the_two_in_those_shapes": -11.66}, "rVV10's_term_within_the_whole_eV": -0.88, "bader_charges_e": {"net_on_the_adsorbate's_atoms": -2.74, "at_its_closest_bonds_before_and_after": {"adsorbate O (which had bonds to 1 C)": [-1.16, -1.11], "adsorbate C (which had bonds to 3 C)": [-0.03, -0.18], "adsorbate C (which had bonds to 1 C, 1 H and 1 O)": [1.07, 0.12], "adsorbate H (which had bonds to 1 C)": [0.0, -0.01]}}, "dipole_of_the_free_adsorbate_debye": 3.53, "work_function_clean_and_covered_eV": [5.23, 4.35], "d_band_centre_of_the_clean_site_from_the_fermi_level_eV": {"Ta": 1.42}, "structure": {"about": "In Å, from the slab's nearest atom, with z along the outward normal.", "cell_ang": [[10.15, 0.0, 0.0], [-5.075, 8.79, 0.0], [0.0, 0.0, 30.0]], "adsorbate": ["O 0.36 0.42 1.90", "C 1.09 1.57 1.60", "C 2.53 1.55 1.95", "C 3.26 0.29 1.83", "C 4.71 0.21 2.04", "C 5.47 1.47 1.83", "C 4.79 2.79 2.01", "C 3.33 2.77 1.66", "H 0.59 2.52 1.97", "H 2.69 -0.61 2.14", "H 5.08 -0.51 2.75", "H 6.47 1.45 2.28", "H 5.11 3.42 2.83", "H 2.81 3.71 1.98"], "nearest_atoms_of_the_slab": ["Ta 0.00 0.00 0.00", "Ta 5.10 2.95 -0.11", "Ta 2.55 1.50 -0.21", "Ta 5.13 -0.02 -0.10", "Ta 0.02 2.96 -0.14", "Ta 2.57 4.43 -0.14", "Ta 2.55 -1.50 -0.11", "Ta 7.63 1.47 -0.14", "N 0.85 1.46 -1.60", "N 3.42 2.95 -1.62", "N 3.42 0.00 -1.60", "N 5.97 1.48 -1.59", "Ta 5.12 5.87 -0.13", "Ta 5.12 -2.94 -0.14"]}}, "as_the_other_functionals_relaxed_it": {"rev-vdW-DF2": {"lattice_longer_by_percent": 0.3, "bond_from_its_O_to_Ta_ang": 1.99}, "vdW-DF2": {"lattice_longer_by_percent": 2.7, "binding": "Its O is bonded to 1 Ta of the surface; 4 of its C are each bonded to 1 Ta of the surface; 2 of its C are each bonded to 2 Ta of the surface.", "bond_from_its_O_to_Ta_ang": 2.01}}, "orbital_levels_from_the_vacuum_eV": {"about": "An empty level within 1.2 eV of the vacuum is left out.", "r²SCAN+rVV10": {"free_adsorbate": {"highest_filled": -6.21, "lowest_empty": -2.72}}}, "runs_below": "They are those on the slab with its adsorbate, and any that ran out of memory. The references' had like inputs, and are left out with their warnings. The first steps were stopped after six on purpose, which the DFT code can call a failure.", "run_times": ["relaxations with a learned potential, and not DFT (98 atoms): 25 s on one shared H100.", "search for poses with the learned potential PET-MAD-S 1.6.0 and D3 (98 atoms): 1,430 s on 16 vCPUs (AMD EPYC).", "r²SCAN+rVV10 first steps from several poses in the DFT code, 2 runs (98 atoms): 1,121 to 2,176 s each on 8 vCPUs (AMD EPYC, Intel Xeon).", "r²SCAN+rVV10 relaxation (98 atoms): 321 s on 8 vCPUs (Intel Xeon).", "run in the DFT code that needed more memory, 2 runs: 762 to 1,426 s each on 8 vCPUs (AMD EPYC, Intel Xeon).", "r²SCAN+rVV10 single point (98 atoms): 489 s on 16 vCPUs (AMD EPYC).", "rev-vdW-DF2 relaxation (98 atoms): 955 s on 8 vCPUs (Intel Xeon).", "rev-vdW-DF2 single point (98 atoms): 155 s on 8 vCPUs (AMD EPYC).", "vdW-DF2 relaxation (98 atoms): 565 s on 8 vCPUs (Intel Xeon).", "vdW-DF2 single point (98 atoms): 206 s on 8 vCPUs (AMD EPYC)."]}